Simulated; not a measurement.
{"formula": "CsCu2BrCl2", "space_group": "P2_1/m", "property": "band gap", "method": {"name": "HSE06, without phonons or spin–orbit coupling, but for the values that name the coupling", "program": "dft", "known_error": "In our tests on 80 compounds of Cu or Ag, HSE06 missed the measured gap by 0.35 eV on average, and was usually too narrow."}, "notes": ["The remaining notes are on the crystal's structure and ground state.", "r²SCAN binds monovalent Cu in halides too weakly against divalent Cu and the metal, by 0.3 to 0.5 eV for each Cu atom in our tests against measurement. So it makes the real CuCl, CuBr and CuI unstable, and halides with less Cu too stable."], "structure": {"cell": {"a": 7.528, "b": 5.697, "c": 7.452, "beta": 107}, "sites": [["Cs", "2e", 0.1583, 0.25, 0.3191], ["Cu", "4f", 0.379, 0.0227, 0.8386], ["Br", "2e", 0.6686, 0.25, 0.8989], ["Cl", "2e", 0.1137, 0.25, 0.7917], ["Cl", "2e", 0.6463, 0.25, 0.3955]], "relaxed_in": "r²SCAN+rVV10", "starting_structure": "a calculated one from the Open Quantum Materials Database"}, "values": {"band_gap_eV": 3.42, "gap_type": "direct", "valence_top_at": "Γ", "conduction_bottom_at": "Γ", "least_direct_gap_eV": 3.42, "band_gap_with_spin_orbit_eV": 3.4}, "ground_state": {"method": "r²SCAN+rVV10", "program": "dft", "energy_above_hull_meV_per_atom": 12, "band_gap_eV": 2.15, "magnetic_order": "none"}, "notes_on_the_results": {"notes": ["The gap with spin–orbit coupling is HSE06's, less the 0.02 eV that the coupling takes from the gap in r²SCAN on this structure."]}, "run_times": {"this_property": ["HSE06 single point with band energies (12 atoms, 36 k-points, bands at 6 k-points): 39 s on 16 vCPUs (Intel Xeon).", "r²SCAN single point, 2 runs (12 atoms): 9 s (36 k-points) and 34 s (120 k-points) on 4 vCPUs (Intel Xeon).", "r²SCAN single point with band energies (12 atoms, 36 k-points, bands at 92 k-points): 8 s on 16 vCPUs (Intel Xeon).", "r²SCAN single point with band energies (12 atoms, 36 k-points, bands at 5 k-points): 16 s on 4 vCPUs (Intel Xeon).", "r²SCAN+SOC single point with band energies (12 atoms, 36 k-points, with a search for the band edges over many further k-points): 18 s on 16 vCPUs (Intel Xeon).", "Together these used 21 vCPU-minutes.", "Of these, the runs added for a study of the band edges with spin–orbit coupling (methods run: r²SCAN, r²SCAN+SOC) used 11 vCPU-minutes.", "A calculation may also rest on runs that weren't added for it."]}}